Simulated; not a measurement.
{"film": "amorphous InGaZnO₄ of low density (5.53 g/cm³)", "defect": "two H in an oxygen vacancy", "method": "Plane-wave PAW DFT in VASP 6.6.1, with the potentials In_d, Ga_d_GW, Zn, O and H, at 450 eV, in a periodic amorphous cell of about 72 metal atoms, made self-consistent at the one k-point (¼, ¼, ¼). Each run begins with a rough one in PBEsol, which in a charged cell gives a BRMIX warning, as it starts from neutral atoms. Every run is a single point at a structure that r²SCAN relaxed in our DFT code, in a cell that a learned potential had quenched. A defect's structure is a minimum from a search about one site. It needn't be the lowest there, nor its charge the stable one. The cell has one defect for about 100 O, and a uniform background cancels any charge. Its O are matched to the perfect film's by the least movement, which also names any vacant site, and a distance from the defect is from the nearest of that site and its H. r²SCAN and LAK are meta-GGAs, and HSE06 is a screened hybrid. A shift is a core electron's binding energy, as XPS sees it, less its element's mean in the perfect cell. An initial-state shift has no hole, and is that of the depth of r²SCAN's 1s level, for the metals too. A shift with the hole comes from the cost in total energy of taking an electron from one atom's O 1s, In 3d, Ga 2p or Zn 2p shell and out of the cell, while the valence electrons relax, without spin, and the atoms and the other core electrons are held. That cost less the 1s level's depth is set against its mean over eight O, or two atoms of that metal, drawn at random from the perfect cell, and the difference is added to the initial-state shift. A defect's cell is aligned with the perfect one on the levels of the half of the atoms that lie furthest from the defect. The atoms described are any hydroxyl's O, the nearest metal to any H on metal and, where electrons are trapped, the nearby metal or pair of metals whose spheres gain most s electrons in r²SCAN. Beside an H, those must also match the metals that hold the electrons in our DFT code. If that leaves no O or no metal, the most changed one is added, which is that within 4 Å whose 1s level the defect moves most, up or down. In, Ga and Zn count as bonded to O within 2.65, 2.35 and 2.5 Å, and to H within 2.45, 2.2 and 2.25, and H to O within 1.3.", "film's_making": "The film is modelled by 8 cubic, periodic and stoichiometric cells of 168 atoms, with no surface and no hydrogen of their own. A learned potential cooled each from a melt, at 10 K/ps from 1,900 to 700 K, in a swollen box that it then released, which left it less dense, with wider voids. r²SCAN relaxed the cells to zero pressure, though a cube keeps a shear stress of about 1 GPa, and aged them: it put a vacancy (neutral, and +2) or a proton at each O, or a hydride beside each metal atom, relaxed, undid that and relaxed again, and kept any form that was over 0.04 eV lower with no O–O or metal–metal bond. A wider search can still find lower ones. A sputtered or ALD film isn't made so, and its structure may differ.", "known_errors": "An initial-state shift can have the wrong sign beside a defect: in our first 450 or so defects, r²SCAN's hole added 0.4 to 1.0 eV at a hydroxyl, and took 0.3 to 1.0 eV from a metal with trapped electrons, 0.2 ± 0.1 from a hydride's metal and 0.1 ± 0.2 from an O beside a vacancy. Beside a charged defect that was alone, with no free carriers, the shifts would be roughly 0.2 eV higher for each positive charge and lower for each negative one, which can be 100% of them, and that isn't added. The few drawn atoms leave the zero of the shifts with a hole unsure by about 0.04 eV, or 8% of a shift of 0.5 eV. In five defects' cells, a cutoff of 600 eV or four k-points moved r²SCAN's shifts by at most 0.01 eV, or 2% of their mean size. Between gases, such shifts were within about 5% of those of PySCF with all electrons, though each metal had only two or three gases. No larger cell was tried, and no second code has repeated a film.", "lab_check": "Against hydroxyls' measured O 1s shifts in eight crystalline hydroxides and oxyhydroxides, r²SCAN's were 14% (0.16 eV) off on average, mostly too small, which passes our bar of 25%. LAK's and HSE06's were 12% off. In amorphous InGaZnO₄, ZnGa₂O₄ and ZnAl₂O₄, seven separations of O 1s from a metal's line, less the same in that metal's own oxide, were 92% (0.23 eV) off in r²SCAN, which misses that bar, though the sources themselves scatter by 0.1 to 0.3 eV. The shifts of metal–metal bonds in GaSe and InSe had the right sign and were 33% too small, but are too few for a test. No shift at a vacancy or a hydride was checked.", "series": "XPS shifts: pairs of H in oxygen vacancies in amorphous InGaZnO₄ of low density (5.53 g/cm³)", "cell": {"name": "cell 2, site 166", "atoms_with_no_defect": "In24 Ga24 Zn24 O96", "side_Å": 12.94, "film's_density_g/cm³": 5.53}, "charge": "+2", "hydrogen_is": "one H on metal and a hydroxyl", "metals_about_the_vacant_site_in_the_perfect_film": "In3Ga", "atoms_within_4_Å_of_the_defect_or_described_below,_by_their_numbers_in_this_cell,_xyz_in_Å": "the vacant site: 0.35 0.10 0.13; H 167: 0.00 0.00 0.00; H 168: -0.89 -2.30 -1.28; O 121: -0.40 -1.87 -2.02; Ga 43: -0.44 -0.05 -1.56; O 165: -1.91 -2.08 0.21; In 2: -1.23 -0.61 1.61; O 89: 2.28 1.48 0.22; In 0: 0.59 2.23 1.30; In 13: 2.88 -0.42 -0.09; O 143: -0.20 0.85 2.63; O 126: 0.62 1.10 -2.53; O 145: -2.16 0.53 -1.76; In 14: 0.10 -2.91 -3.86; O 104: 2.02 -2.24 0.53; In 20: -3.44 -0.92 -0.78; O 109: 0.11 3.07 -0.54; In 11: -1.56 -3.70 1.48; O 77: 1.36 -4.17 -2.59; O 119: -3.06 0.29 1.05; Zn 65: 2.28 -3.08 -1.20; O 107: -3.04 -4.68 -1.94; O 162: 0.41 -4.35 0.97; O 83: 2.65 -1.13 -2.05; O 91: -0.26 -2.24 2.62; O 113: -4.05 -1.87 -2.62; In 18: 1.95 2.83 -1.47; O 122: -1.86 -3.41 -4.55; Zn 62: 0.34 -5.87 -1.86; O 132: 0.65 -1.03 -4.53; Ga 38: 1.37 -3.11 2.13; Ga 27: -4.52 -3.64 -2.26", "about_this_form": ["The film doesn't go back once this defect is undone, so its changes include a lasting rearrangement."], "atoms": [{"line": "O 1s of atom 121", "is": "a hydroxyl's O", "neighbours_(and_how_many_O_each_metal_has)": "Ga at 1.87 Å (3 O), In at 2.18 Å (5 O); H at 0.984 Å", "from_the_defect_Å": 0.98, "in_the_perfect_film": "Ga at 1.82 Å (4 O), Zn at 1.99 Å (4 O), In at 2.10 Å (5 O)", "moved_from_there_Å": 0.22, "initial-state_shift_in_r²SCAN_eV": 0.74, "of_which_the_change_from_the_perfect_film_eV": 1.27, "shift_with_the_hole_eV": {"r²SCAN": 1.39, "LAK": 1.53, "HSE06": 1.42}}, {"line": "Ga 2p of atom 43", "is": "the nearest metal to an H on metal", "neighbours": "O at 1.82, 1.84 and 1.87 Å; H at 1.62 Å; nearest metal Ga at 3.06 Å", "from_the_defect_Å": 1.62, "in_the_perfect_film": "O at 1.82, 1.84, 1.87 and 1.87 Å; nearest metal Ga at 3.10 Å", "moved_from_there_Å": 0.15, "initial-state_shift_in_r²SCAN_eV": 0.49, "of_which_the_change_from_the_perfect_film_eV": 0.74, "shift_with_the_hole_eV": {"r²SCAN": 0.37, "LAK": 0.37, "HSE06": 0.37}}], "other_atoms_within_4_Å": {"columns": "the atom (and its neighbours), its distance from the defect in Å, its initial-state shift in r²SCAN, and the change in that from the perfect film, in eV", "rows": ["O 165 (In3) 1.82 0.02 0.42", "In 2 (5 O and 1 H, was 5 O) 2.11 0.06 0.31", "O 89 (In3, was In4) 2.37 0.01 0.17", "In 0 (5 O, was 6 O) 2.44 -0.01 0.02", "In 13 (4 O, was 5 O) 2.59 0.32 0.20", "O 143 (In3Zn) 2.67 0.14 0.17", "O 126 (In2Ga2) 2.83 0.63 0.26", "O 145 (In2Ga) 2.83 -0.09 0.14", "In 14 (5 O) 2.84 0.22 0.24", "O 104 (InGaZn) 2.90 -0.24 0.19", "In 20 (6 O) 2.95 -0.11 0.14", "O 109 (In2Zn) 3.05 -0.16 0.10", "In 11 (5 O) 3.16 0.09 0.15", "O 77 (InGaZn2) 3.21 0.77 0.28", "O 119 (In3Zn) 3.25 -0.28 0.06", "Zn 65 (4 O) 3.26 0.16 0.21", "O 107 (InGaZn) 3.28 -0.15 0.05", "O 162 (InGa2) 3.31 -0.03 -0.04", "O 83 (In2Zn2) 3.40 -0.17 0.17", "O 91 (In2GaZn) 3.46 0.32 -0.01", "O 113 (In2GaZn) 3.47 0.22 0.23", "In 18 (6 O) 3.54 -0.03 0.08", "O 122 (In3Ga) 3.59 -0.07 -0.01", "Zn 62 (4 O) 3.82 0.68 0.14", "O 132 (In2Ga) 3.82 -0.10 0.19", "Ga 38 (5 O) 3.92 0.08 0.00", "Ga 27 (4 O) 3.99 0.07 0.12"]}, "initial-state_shifts_in_r²SCAN_of_the_cell's_94_O_other_than_a_hydroxyl's": {"mean_change_from_the_perfect_film_of_the_16_within_4_Å_eV": 0.15, "greatest_eV": {"here": 0.77, "at_the_same_sites_in_the_perfect_film": 0.8}, "number_over_+0.8_eV": {"here": 0, "at_the_same_sites_in_the_perfect_film": 1}}, "rough_addition_to_the_shifts_beside_the_defect_if_it_were_alone,_with_no_background_or_free_carriers,_as_a_point_charge_in_the_film's_calculated_static_permittivity_eV": 0.48, "mean_seconds_for_one_hole_on_16_vCPUs,_with_the_last_two_starting_from_r²SCAN's_orbitals": {"the start in PBEsol": 230, "r²SCAN": 390, "LAK": 461, "HSE06": 2297}, "run_times": ["r²SCAN ground state, with core levels and field gradients, in VASP, 2 runs (168 to 169 atoms): 838 to 1,280 s each on 16 vCPUs (AMD EPYC, Intel Xeon).", "single points with a core hole in r²SCAN, then LAK, then HSE06, in VASP, 2 runs (169 atoms): 2,400 to 4,360 s each on 16 vCPUs (AMD EPYC, Intel Xeon).", "LAK ground state, with core levels and field gradients, in VASP (169 atoms): 915 s on 16 vCPUs (AMD EPYC).", "HSE06 ground state, with core levels and field gradients, in VASP (169 atoms): 3,902 s on 16 vCPUs (AMD EPYC)."]}